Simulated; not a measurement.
{"formula": "SrLa2Cu2O6", "space_group": "I4/mmm", "property": "dielectric response", "method": {"name": "r²SCAN finite displacements for the vibrations and the Born charges, by forces and Berry phases, and HSE06 perturbation theory for the electronic permittivity, at 0 K, in its magnetic order and averaged over that order's domains", "program": "dft", "known_error": "In our tests of this method on magnetic insulators in which HSE06 gave a value, most of them with a U, the electronic permittivity was typically 5% from the measured one (12 crystals, whose mean errors reached 10%), and the static one typically 7% (15, many measured at room temperature, whose mean errors reached 21%)."}, "notes": ["Perturbation theory here doesn't take r²SCAN with spin, so the electronic permittivity is HSE06's, on the same structure.", "The indices and the reflectance, at normal incidence, hold well below the gap and above the vibrations, and the polarisability is by Clausius and Mossotti's relation. A single permittivity is a mean over directions, and the single index and the reflectance follow from the mean electronic permittivity. The principal indices are listed lowest first, and the birefringence is their spread.", "Tensors have x along a and y in the plane of a and b, and a Born tensor is that of the atom at its site's listed position, with a row for each direction of the field. An element's sites are numbered in the structure's order.", "The listed frequencies are harmonic, at Γ and transverse, with each degenerate set given once. Stability away from Γ wasn't calculated.", "The remaining notes are on the crystal's structure and ground state.", "r²SCAN can choose the wrong magnetic order, or give one to a crystal that really has none."], "caution": "Some of these results are doubtful; see the notes after them.", "structure": {"cell": {"a": 3.845, "c": 19.876}, "sites": [["Sr", "2a", 0, 0, 0], ["La", "4e", 0, 0, 0.177], ["Cu", "4e", 0, 0, 0.4111], ["O", "4e", 0, 0, 0.2939], ["O", "8g", 0, 0.5, 0.0884]], "relaxed_in": "r²SCAN", "starting_structure": "a calculated one from the Materials Project"}, "values": {"static_permittivity": 39.3, "electronic_permittivity": 4.8, "ionic_permittivity": 34.5, "refractive_index": 2.19, "principal_refractive_indices": [2.102, 2.234, 2.234], "birefringence": 0.132, "reflectance_below_the_gap": 0.139, "electronic_polarisability_Å3_per_formula_unit": 19.6, "static_permittivity_tensor": [[50.6, 0, 0], [0, 50.6, 0], [0, 0, 16.7]], "electronic_permittivity_tensor": [[4.99, 0, 0], [0, 4.99, 0], [0, 0, 4.42]], "born_charges_e": [{"site": "Sr", "mean": 2.66, "tensor": [[2.31, 0, 0], [0, 2.31, 0], [0, 0, 3.37]]}, {"site": "La", "mean": 4.04, "tensor": [[3.78, 0, 0], [0, 3.78, 0], [0, 0, 4.55]]}, {"site": "Cu", "mean": 1.85, "tensor": [[2.34, 0, 0], [0, 2.34, 0], [0, 0, 0.85]]}, {"site": "O1", "mean": -2.69, "tensor": [[-2.38, 0, 0], [0, -2.38, 0], [0, 0, -3.31]]}, {"site": "O2", "mean": -2.26, "tensor": [[-2.93, 0, 0], [0, -1.96, 0], [0, 0, -1.89]]}], "infrared_active_frequencies_cm-1": [83, 111, 150, 177, 199, 279, 350, 512, 614], "permittivity_that_each_adds": [25.0, 3.06, 0.23, 0.35, 1.19, 2.43, 1.41, 0.23, 0.56], "other_optical_frequencies_cm-1": [59, 133, 138, 199, 219, 224, 264, 359, 404, 435, 613], "highest_polar_longitudinal_frequency_cm-1": 683}, "ground_state": {"method": "r²SCAN", "program": "dft", "energy_above_hull_meV_per_atom": 8, "magnetic_order": "antiferromagnetic"}, "notes_on_the_results": {"notes": ["Of the 34.5 that the ions add to the mean permittivity, 25.0 comes from the vibration at 83 cm⁻¹ (kinetic energy 58% O and 32% La) and 3.06 from that at 111 cm⁻¹ (51% Sr, 33% O and 13% La). The polar vibrations' mean frequency, weighted by what each adds and taken over inverse squares, is 93 cm⁻¹.", "The lowest optical vibration's kinetic energy is 85% La, and the highest one's 87% O and 13% Cu.", "Where the gap without exact exchange is narrow or closed, as it is here, HSE06's electronic permittivity can be far off.", "Whether it has a gap depends on its magnetic state, since it is a metal in at least one other that was tried.", "The structure's symmetry forbids piezoelectricity.", "For comparison, the crystal was relaxed again and calculated wholly in PBEsol, with a U of 7 eV on Cu. Its volume there is 1.2% smaller. Its gap on the k-mesh is then 0.94 eV. That gives a mean electronic permittivity of 6.98 and no firm static one, with the lowest vibration at 46 cm⁻¹. That relaxation, and any run in PBEsol with phonons or Berry phases, count in this record's times, but not in its values.", "The remaining notes are on the crystal's structure and ground state.", "Without a U, the gap in r²SCAN of a compound with moments on an open d shell can be several times too narrow."]}, "run_times": {"this_property": ["r²SCAN finite-difference Γ-point phonons with their ground state, 2 runs (22 atoms, spin-polarised): 3.5 min (72 k-points) and 13 min (320 k-points) on 16 vCPUs (AMD EPYC).", "r²SCAN single point with Berry-phase polarisation, 15 runs (22 atoms, 7×7×7 k-mesh, spin-polarised): 19 s to 3.0 min each on 16 vCPUs (AMD EPYC), summing to 21 min.", "HSE06 single point (22 atoms, 32 k-points, spin-polarised): 52 s on 16 vCPUs (AMD EPYC).", "HSE06 DFPT permittivity and Born charges with their ground state (22 atoms, 32 k-points, further k-points of its own for the field's response, spin-polarised): 6.8 min on 32 vCPUs (AMD EPYC).", "PBEsol+U single point, 4 runs (22 atoms, spin-polarised): from 12 s to 17 s (both of those: 36 k-points) on 4 vCPUs (AMD EPYC), summing to 55 s.", "PBEsol+U single point, 2 runs (22 atoms, spin-polarised): 13 s (128 k-points) and 16 s (160 k-points) on 16 vCPUs (AMD EPYC).", "PBEsol+U search for the lowest filling of the orbitals, 2 runs (22 atoms, 15 k-points, spin-polarised, light settings): 10 to 11 s each on 4 vCPUs (AMD EPYC).", "PBEsol+U relaxation (22 atoms, 64 k-points, spin-polarised, 7 steps): 14 s on 16 vCPUs (AMD EPYC).", "PBEsol+U single point with band energies, 2 runs (22 atoms, 128 k-points, spin-polarised): 17 s (bands at 44 k-points) and 30 s (bands at 99 k-points) on 16 vCPUs (AMD EPYC).", "PBEsol+U DFPT Γ-point phonons, permittivity and Born charges with their ground state (22 atoms, 72 k-points, further k-points of its own for the field's response, spin-polarised): 3.9 min on 16 vCPUs (AMD EPYC).", "PBEsol+U DFPT Γ-point phonons with their ground state (22 atoms, 336 k-points, spin-polarised): 8.2 min on 16 vCPUs (AMD EPYC).", "Together these used 17 vCPU-hours."]}}